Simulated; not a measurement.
{"formula": "Zn2Si2As3P", "space_group": "C2", "property": "point defect", "of": {"defect": "Al on Zn's site"}, "method": {"name": "HSE06 supercell at one k-point, with the atoms held where r²SCAN left them after a search in PBEsol, and corrected for its size", "program": "VASP 6.6.1, with our DFT code for the band gap and the permittivities, and pydefect 0.10.1 for the correction", "known_error": "Twenty donors' levels were 0.13 eV from measured ones on average, but the eight deeper than 0.1 eV were 0.3 off and the worst 1.2."}, "notes": ["Charges from +1 to −1 were calculated, in a supercell of 48 atoms whose images lie 10.3 Å apart. There, at one mean-value k-point, away from Γ, VASP relaxed nine defect structures with PBEsol, and then, with r²SCAN, the best at each charge that the defect held. A relaxation stops, often at its first step in the second functional, once it is predicted to gain under 4 meV more in the first or 8 meV in the second, and that gain is counted. One that runs out of steps may have up to 50 meV left. The size correction (after Kumagai and Oba) uses a static permittivity of 12.2 to 12.3 by axis.", "Only the nearest neighbours are listed, so longer bonds may be left out.", "A shallow level's depth isn't the hybrid's own, since the model takes its mass and permittivity from the study in r²SCAN.", "The remaining notes are on the crystal's structure and ground state.", "The gap in r²SCAN is typically 20 to 30% too narrow, by our tests."], "caution": "Some of these results are doubtful; see the notes after them.", "values": {"host_band_gap_eV": 1.79, "stable_charges": [1, 0], "transition_levels": [{"charges": "+1/0", "above_valence_band_eV": 1.76, "below_conduction_band_eV": 0.03, "kind": "shallow donor"}]}, "structure": {"cell": {"a": 12.112, "b": 5.557, "c": 5.537, "beta": 116.85}, "sites": [["Zn", "4c", 0.1212, 0, 0.8621], ["Si", "4c", 0.1232, 0.514, 0.3786], ["As", "2a", 0, 0.2726, 0], ["As", "4c", 0.2499, 0.7599, 0.2611], ["P", "2b", 0, 0.74, 0.5]], "relaxed_in": "r²SCAN", "starting_structure": "a calculated one from the Materials Project"}, "ground_state": {"method": "r²SCAN", "program": "our DFT code", "energy_above_hull_meV_per_atom": 4, "magnetic_order": "none"}, "notes_on_the_results": {"notes": ["VASP then ran HSE06 on three of the defect's structures and on the perfect cell, with the atoms held. Those are the states that were stable in r²SCAN or might become so, and the hybrid hasn't tested any other charge. The valence-band top is the perfect cell's highest level, moved by r²SCAN's step from its k-point to the true top, and the gap of 1.8 eV is HSE06's by our DFT code.", "As the Fermi level rises through the gap, the defect's charge goes from +1 to 0. (+1/0) is shallow: no deeper state of its electron was found, and a hydrogen-like model with a calculated band mass of 0.37 free-electron masses binds it by roughly 0.033 eV. No negative state was found to be stable in the gap (though the crossing (+1/−1) lies only 0.15 eV inside the conduction band).", "Counting from the valence-band top, the study from r²SCAN's energies, in the same gap, has (+1/0) shallow, about 0.033 eV from the conduction-band bottom by a hydrogen-like model.", "At a charge of +1, it has 1 P at 2.39 Å and 3 As at 2.46 Å, where Zn had 1 P at 2.37 Å and 3 As at 2.45 Å.", "In HSE06 some of the charge is in a band at a charge of 0, so that state is left out.", "At a charge of −1 the extra electrons spread widely from each of the search's usual starting structures that settled in PBEsol, whose conduction band lies too low. So four distorted starting structures were relaxed again at a k-point where that band lies 0.33 eV higher. The lowest structure that kept those electrons localised was relaxed in r²SCAN at the usual k-point, and kept them there too.", "These further numbers aren't settled. A state at a charge of 0 isn't counted, since some of the charge is in a band. If it is counted, then by HSE06's own states, at +1, 0 and −1, (+1/0) lies 0.08 eV inside the conduction band. The energy of so spread an electron depends on the cell. At its one k-point, the perfect crystal's lowest empty level lies 0.48 eV above the conduction-band bottom, and the electron gains up to 0.13 eV by exchange with itself."]}, "run_times": {"this_property": ["Our DFT code, r²SCAN single point (8 atoms, 60 k-points): 9 s on 4 vCPUs (AMD EPYC).", "Our DFT code, HSE06 single point with band energies (8 atoms, 5×5×5 k-mesh, bands at 3 k-points): 1.8 min on 16 vCPUs (AMD EPYC).", "Our DFT code, r²SCAN single point with band energies (8 atoms, 135 k-points, bands at 4 k-points): 13 s on 4 vCPUs (AMD EPYC).", "Our DFT code, r²SCAN DFPT Γ-point phonons, permittivity and Born charges with their ground state (8 atoms, 128 k-points, 9×9×9 k-mesh for the density and further k-points of its own for the field's response): 88 s on 16 vCPUs (AMD EPYC).", "pydefect, finite-size charge corrections, 11 runs: 1 to 2 s each on 4 vCPUs, summing to 21 s.", "Its runs, timed or not, include those on the perfect crystal, and the semilocal search for the defect's structures."]}}